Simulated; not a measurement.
{"step": "Si–H + H on an anion → bare Si + H₂, in a cell of charge +1", "site": "a dangling bond on Si, backed by three Si", "place": "0.7 Å into the Si from interface 2, the lower (001) face of Si under HfO₂", "stack": "HfO₂ on Si(001)", "series": ["H that takes the H off one passivated site (at H124, a dangling bond on Si, backed by three Si) in a stack of HfO₂ on Si(001), by that H", "the step X–H + H on an anion → bare X + H₂, in a cell of charge +1 (X is the site's own atom), at the dangling bonds in a stack of HfO₂ on Si(001)"], "model": "The clean cell has 237 atoms and is 10.9 × 10.9 Å in the plane. It repeats 17 Å of Si and 14 Å of amorphous HfO₂, with no vacuum. The cell is a periodic stack of 17 Å of Si(001), at its own r²SCAN lattice in the plane, and 14 Å of amorphous HfO₂, of about 10.0 g/cm³. The channel's two faces have 24 Si–O and 4 Si–H bonds, and 2 Si–Si between their own atoms. The film has just enough oxygen to close every shell. The learned potentials NEP89 and PET-MAD melted the film and cooled it over about 160 ps, with restraints that kept the faces' chosen bonds, the layers and a small dipole, and kept it from crystallising. It was chosen from several such quenches for a clean gap and a weak field in the channel, in r²SCAN. r²SCAN made and undid 24 defects in it, to let it settle, and relaxed its atoms and its period. A real interface has many local structures, and this is only one model.", "method": "Plane-wave PAW DFT in our DFT code, with waves that fade out about a cutoff of 510 eV and end at 561, the one k-point (¼, ¼, ¼) and 0.01 eV of Gaussian smearing. A model of springs sketched routes for this step, with its possible partners and the sides from which they meet. A learned potential followed those, and proposed 4 routes. The meta-GGA r²SCAN took a single point at each one's top, and relaxed the ends of each, with all atoms free in a fixed lattice. It ran a climbing-image nudged elastic band of five inner images on 1 of them. The screened hybrid HSE06 then relaxed that route's ends and band again. The values in the double range-separated hybrid HISS are single points on HSE06's structures. A charge's periodic images are removed by this study's own solution of Komsa and Pasquarello's model for layered dielectrics. A band edge is the bulk's in the same functional, lined up by the potential in its layer. Every functional's start, top and end were solved with a search for lower electronic states. This is one step at one site of one model, and another mechanism can be lower. The energies have no vibrations, tunnelling or temperature.", "known_errors": "Against 10 measured activation energies of H₂'s reaction with dangling bonds and of the H's loss, with zero-point terms, HSE06 was 0.35 eV off on average (16% of their size). That missed our marks, but beat predicting no change between like cases. The others' mean misses were: HISS 0.36 eV (17%), r²SCAN 0.39 eV (18%). At the Si and Ge of a channel, its barriers counted from H₂ in the gas were on average 0.33 eV too low (21%), and its energies to free an H atom 0.48 eV too high (18%). Some of the measured barriers count from H₂ dissolved in the oxide, which could move that first error by 0.1 eV (6%) either way. Those are all in Si, SiGe, SiC or SiO₂, and no other material's, passivant's or step's energy was checked. This stack's HSE06 barrier for holes from Si into amorphous HfO₂, as a mean over its interfaces, is 0.20 eV (8%) under the median of 6 laboratories' measurements, which span 0.6 eV. This stack's HSE06 barrier for electrons from the valence edge of Si into amorphous HfO₂, as a mean over its interfaces, is 0.07 eV (2%) under one laboratory's measurement. In 162 cases drawn at random, a wider search from another seed found a top over 0.1 eV lower in r²SCAN for 11, by up to 1.05 eV (65% of its barrier). In 124 cases, VASP's r²SCAN barrier on the same structures differed by 0.01 eV on average (0.9%). A site alone was relaxed once from the clean stack's structure, with no search for lower forms. ", "notes": ["In HSE06 and r²SCAN an atom over 5 Å away moves by over 0.4 Å between the ends, so the energies may include a change in the stack itself."], "conventions": "The reaction energy is the end's less the start's. Each is this route's own local minimum, with the reactants or the products side by side, and their lowest form can lie well under it. Atoms keep their numbers in the clean stack, but for added ones and the site's own H, which follow those, and z runs across the layers. Each near atom is given in one periodic image, so a bond may cross the cell's edge. An IAO charge is an atom's charge in our DFT code's intrinsic atomic orbitals. This thin cell's gap is wider than the bulk's, so it can hold a carrier on atoms that it would leave in a thick layer.", "bonds_in_HSE06": {"broken": ["Si6–H238", "O123–Hf211", "O137–H239", "Hf179–O181"], "formed": ["H238–H239"]}, "barrier_eV": {"HSE06": 1.93, "HISS": 2.09, "r²SCAN": 1.78}, "reverse_barrier_eV": {"HSE06": 0.11, "HISS": 0.15, "r²SCAN": 0.07}, "reaction_energy_eV": {"HSE06": 1.82, "HISS": 1.94, "r²SCAN": 1.72}, "eV over the neutral dangling bond alone, H₂ in the gas and a hole at the valence edge of Si": {"start": {"HSE06": -1.76, "HISS": -2.07, "r²SCAN": -1.38}, "top": {"HSE06": 0.17, "HISS": 0.02, "r²SCAN": 0.4}, "end": {"HSE06": 0.06, "HISS": -0.12, "r²SCAN": 0.34}}, "agreement_of_the_functionals": {"spread_of_the_barrier": "0.31 eV, or 16% of HSE06's barrier", "all_give_the_reaction_energy_one_sign": true}, "paths": {"HSE06": {"distance_along_it_angstrom": [0.0, 0.36, 0.77, 1.66, 2.33, 3.0, 3.56], "uncorrected_energy_eV": [0.0, 0.01, 0.03, 0.29, 1.92, 1.84, 1.81], "lengths_angstrom": {"Si6–H238": [1.55, 1.55, 1.54, 1.56, 2.01, 2.3, 2.5], "O123–Hf211": [2.35, 2.4, 2.51, 2.92, 2.95, 3.07, 3.17], "O137–H239": [0.96, 0.97, 0.97, 0.98, 1.7, 2.17, 2.46], "Hf179–O181": [2.59, 2.73, 2.91, 3.19, 3.22, 3.31, 3.37], "H238–H239": [1.91, 1.89, 1.89, 1.5, 0.83, 0.77, 0.76]}}, "r²SCAN": {"distance_along_it_angstrom": [0.0, 0.53, 0.96, 1.34, 2.02, 2.6, 3.3], "uncorrected_energy_eV": [0.0, 0.02, 0.08, 0.42, 1.77, 1.74, 1.72], "lengths_angstrom": {"Si6–H238": [1.55, 1.55, 1.54, 1.63, 2.09, 2.37, 2.52], "O123–Hf211": [2.33, 2.4, 2.5, 2.55, 2.6, 2.74, 3.08], "O137–H239": [0.97, 0.97, 0.97, 1.03, 1.8, 2.14, 2.37], "Hf179–O181": [2.61, 2.82, 2.97, 3.04, 3.08, 3.17, 3.35], "H238–H239": [1.91, 1.86, 1.72, 1.37, 0.81, 0.77, 0.76]}}}, "hydrogen's_vibrations_in_r²SCAN": {"moving_atoms_with_all_others_held": ["H238", "H239"], "harmonic_modes_per_cm": {"start": [491, 586, 687, 862, 1834, 3576], "top": [220, 280, 573, 812, 915, 3208], "end": [149, 258, 362, 429, 756, 4093]}, "note": "The top's unstable mode needs atoms that are held here, so it isn't among these, and the top's zero-point term keeps a mode too many.", "zero_point_energy_to_add_eV": {"barrier": {"H": -0.126, "D": -0.089}, "reverse_barrier": {"H": -0.002, "D": -0.002}, "reaction_energy": {"H": -0.123, "D": -0.087}}}, "rates": {"about": "Estimates as (kT/h) exp(−barrier/kT), with any zero-point term above, and with no entropy or tunnelling. They are for atoms that already lie as at that end, so the supply of a reactant isn't in them. A barrier under 0.15 eV has none, nor has a path with no top between its ends, or an end that is held or that lies over a dip. The isotope ratio is from the harmonic partition functions of the modes above. An error of 0.1 eV is a factor of 18 at 125 °C, and of 6 at 400 °C.", "forward at 125 °C": {"log10_per_second": {"HSE06": -9.9, "HISS": -11.9, "r²SCAN": -8.0}, "spread_in_decades": 3.9, "rate_over_that_with_D_for_every_moving_H": 2.2}, "forward at 400 °C": {"log10_per_second": {"HSE06": -0.4, "HISS": -1.6, "r²SCAN": 0.8}, "spread_in_decades": 2.4, "rate_over_that_with_D_for_every_moving_H": 1.4}}, "electrons_in_HSE06": {"gap of Si, eV": 1.13, "start": {"iao_charges": {"H238": -0.17, "H239": 0.38, "Si6": 0.04, "O137": -0.8}}, "top": {"iao_charges": {"H238": -0.11, "H239": 0.16, "Si6": 0.18, "O137": -0.84}, "localised orbitals over the valence edge of Si": [{"eV": 0.85, "spin": "both", "filling": 0.0, "largest_shares": {"Si6": 0.29, "H238": 0.08, "H239": 0.06, "Si13": 0.05}}]}, "end": {"iao_charges": {"H238": 0.01, "H239": 0.05, "Si6": 0.19, "O137": -0.84}, "localised orbitals over the valence edge of Si": [{"eV": 0.72, "spin": "both", "filling": 0.0, "largest_shares": {"Si6": 0.33}}]}}, "ends_in_HSE06": {"start": [{"atom": "H238", "bonds_angstrom": {"Si6": 1.547}}, {"atom": "H239", "bonds_angstrom": {"O137": 0.965}}, {"atom": "Si6", "bonds_angstrom": {"H238": 1.547, "Si13": 2.332, "Si14": 2.36, "Si7": 2.412}, "bond_angles_degrees": [104.2, 105.9, 108.2, 109.8, 112.2, 116.1]}, {"atom": "O137", "bonds_angstrom": {"H239": 0.965, "Hf147": 2.174, "Hf217": 2.345, "Hf174": 2.629}, "bond_angles_degrees": [91.3, 94.7, 98.1, 107.9, 112.4, 150.5]}], "end": [{"atom": "H238", "bonds_angstrom": {"H239": 0.761}}, {"atom": "H239", "bonds_angstrom": {"H238": 0.761}}, {"atom": "Si6", "bonds_angstrom": {"Si14": 2.274, "Si13": 2.283, "Si7": 2.407}, "bond_angles_degrees": [115.4, 116.6, 121.2]}, {"atom": "O137", "bonds_angstrom": {"Hf147": 2.072, "Hf217": 2.178, "Hf174": 2.28}, "bond_angles_degrees": [100.0, 100.4, 154.4]}]}, "near_atoms_in_HSE06_angstrom": {"start": {"H239": [0.29, 0.43, -0.5], "H238": [-0.35, -0.85, 0.76], "O137": [0.22, 1.08, -1.21], "Si6": [-0.57, -0.5, 2.25], "O225": [-0.42, -1.46, -2.08], "O125": [-2.26, 1.71, 0.65], "Hf147": [-1.85, 1.76, -1.27], "O121": [2.22, 1.94, 0.72], "Hf169": [-1.92, -2.02, -0.87], "Hf174": [2.79, 1.58, -1.12], "O158": [-2.82, -0.22, -1.35], "Hf217": [0.29, 0.08, -3.33], "Si7": [-2.18, 1.29, 2.22], "O187": [2.21, 0.32, -2.71], "O152": [-0.66, -3.64, -0.96], "O151": [-1.55, 1.0, -3.21], "Si14": [1.31, 0.34, 3.4], "O123": [-3.19, -3.26, 0.44], "O126": [-0.15, 4.21, 0.31], "Si13": [-1.48, -2.37, 3.3], "O204": [-1.43, 3.56, -2.06], "O196": [2.34, 2.89, -2.61], "Si24": [0.05, 1.78, 4.77], "Si21": [-2.79, -1.04, 4.75], "O181": [-3.32, 5.17, -1.04], "Hf211": [-4.47, -4.08, -1.35], "Hf179": [-5.13, 3.62, -2.05]}, "top, those over 0.1 Å from the start": {"H239": [0.0, 0.0, 0.0], "H238": [-0.09, -0.54, 0.62], "O137": [0.16, 1.06, -1.33], "Si6": [-0.49, -0.34, 2.58], "O225": [-0.54, -1.47, -2.19], "O125": [-2.16, 1.64, 0.66], "Hf169": [-2.03, -2.03, -0.95], "Hf174": [2.5, 1.44, -1.14], "O158": [-2.92, -0.22, -1.43], "Hf217": [0.17, 0.1, -3.33], "O187": [2.13, 0.22, -2.81], "O151": [-1.68, 1.03, -3.27], "Si14": [1.46, 0.45, 3.53], "O123": [-2.96, -2.96, 0.64], "Si13": [-1.32, -2.33, 3.41], "O204": [-1.55, 3.57, -2.02], "O196": [2.25, 2.81, -2.65], "Si24": [0.1, 1.88, 4.82], "Si21": [-2.69, -0.95, 4.78], "O181": [-3.17, 5.45, -0.8], "Hf211": [-4.55, -4.19, -1.52], "Hf179": [-5.34, 3.44, -2.09]}, "end, those over 0.1 Å from the start": {"H239": [-0.01, -0.69, 0.18], "H238": [0.01, -1.32, 0.6], "O137": [0.17, 1.15, -1.45], "Si6": [-0.5, -0.32, 2.82], "O225": [-0.57, -1.44, -2.24], "O125": [-2.08, 1.53, 0.66], "Hf169": [-2.03, -2.01, -0.98], "Hf174": [2.41, 1.43, -1.18], "O158": [-2.94, -0.21, -1.45], "Hf217": [0.13, 0.14, -3.38], "O187": [2.11, 0.21, -2.85], "O152": [-0.66, -3.56, -1.07], "O151": [-1.73, 1.05, -3.28], "Si14": [1.5, 0.47, 3.57], "O123": [-2.85, -2.83, 0.71], "O126": [-0.12, 4.31, 0.36], "Si13": [-1.32, -2.33, 3.53], "O204": [-1.59, 3.59, -2.01], "O196": [2.26, 2.81, -2.68], "Si24": [0.09, 1.89, 4.83], "Si21": [-2.71, -0.93, 4.83], "O181": [-3.15, 5.56, -0.75], "Hf211": [-4.57, -4.2, -1.57], "Hf179": [-5.37, 3.41, -2.09]}}, "run_times": ["r²SCAN relaxation in our DFT code (237 atoms): 120 s on 16 vCPUs (AMD EPYC).", "r²SCAN single point with a search for lower states in our DFT code, 5 runs (236 to 238 atoms): 243 to 1,058 s each on 16 vCPUs (AMD EPYC, Intel Xeon).", "sketches of the reaction's routes from a model of springs: 2 s on 2 vCPUs (AMD EPYC).", "searches for saddles and their ends with a learned potential, and not DFT (238 atoms): 33 s on one shared H100.", "r²SCAN single point in our DFT code, 4 runs (238 atoms): 49 to 98 s each on 16 vCPUs (AMD EPYC, Intel Xeon).", "r²SCAN relaxation of a reaction's end in our DFT code, 9 runs (236 to 238 atoms): 130 to 339 s each on 16 vCPUs (AMD EPYC, Intel Xeon).", "r²SCAN elastic band in our DFT code (238 atoms): 1,330 s on 16 vCPUs (Intel Xeon).", "HSE06 relaxation in our DFT code (237 atoms): 712 s on 16 vCPUs (AMD EPYC).", "HSE06 single point with a search for lower states in our DFT code, 3 runs (237 to 238 atoms): 1,194 to 1,240 s each on 32 vCPUs (AMD EPYC).", "HSE06 relaxation of a reaction's end in our DFT code, 2 runs (238 atoms): 979 to 1,117 s each on 16 vCPUs (AMD EPYC 9R45, Intel Xeon).", "HSE06 elastic band in our DFT code (238 atoms): 8,525 s on 32 vCPUs (Intel Xeon).", "HSE06 single point with a search for lower states in our DFT code (238 atoms): 62 s on one H100.", "HSE06 relaxation of a reaction's end in our DFT code (236 atoms): 35 s on one H200.", "HSE06 single point with a search for lower states in our DFT code (236 atoms): 47 s on one H200.", "HISS single point with a search for lower states in our DFT code, 4 runs (237 to 238 atoms): 1,365 to 3,991 s each on 32 vCPUs (AMD EPYC, Intel Xeon).", "HISS single point with a search for lower states in our DFT code (236 atoms): 69 s on one H200.", "r²SCAN displacements of hydrogen in our DFT code, 3 runs (238 atoms): 545 to 961 s each on 16 vCPUs (Intel Xeon)."]}